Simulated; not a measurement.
{"formula": "Sc3ZrP4", "space_group": "Cmmm", "property": "orbital make-up of the electronic states", "method": {"name": "r²SCAN, with Löwdin's projections of the states", "program": "our DFT code", "known_error": "In our tests on 61 crystals, our DFT code and VASP agreed within 0.05 eV on a centre and 1 point on a share nine times in ten, but another choice of orbitals often changes a share by 10 to 60% of itself, and typically moves a centre by 0.1 eV, or by 0.3 for an early metal's d and 0.7 for a metal's p."}, "notes": ["Our DFT code projects the states on free atoms' orbitals, made orthogonal by Löwdin's method, and our own script averages over energy, so counts and shares are approximate.", "A shell's centre is the mean energy of the middle 80% of its filled states, over all its element's atoms, and its marks are the means around their 10% and 90% points. Its count includes its share of the bonds, so a formally empty shell has one too.", "Energies are from the Fermi level, and states are counted down to −17 eV. A shell may have gaps between its marks, so its centre is a mean and needn't be a level. Weight in a distant band can pull a mark far out, and the centre too.", "Densities of states are of both spins, and are converged to about 5%, except beside narrow peaks and in dips. Those at the Fermi level are averaged over about 0.1 eV, so beside a steep edge they take in its tail.", "The rest of the states lies in shells that aren't named, such as most elements' outer s, or in no orbital, as between the atoms. Most metals' empty p shells aren't projected on, so their neighbours' counts and shares take in part of that weight.", "The d shell of Sc is wide enough to take in part of the neighbours' states, so its weight in the filled states and at the Fermi level can be too high."], "values": {"filled_shells": {"Sc 3d": {"electrons_per_atom": 1.8, "centre_eV": null, "lower_mark_eV": null, "upper_mark_eV": -1.2}, "Zr 4d": {"electrons_per_atom": 2.9, "centre_eV": null, "lower_mark_eV": null, "upper_mark_eV": -1.2}, "P 3p": {"electrons_per_atom": 4.0, "centre_eV": -3.32, "lower_mark_eV": -4.9, "upper_mark_eV": -1.9}}, "states_at_the_fermi_level_per_eV_per_atom": 0.21, "mean_states_per_eV_per_atom_in_ranges_from_the_fermi_level": {"−1.5 to 0 eV": 0.14, "−0.3 to 0 eV": 0.18, "0 to 0.3 eV": 0.27, "0 to 1.5 eV": 0.46}, "shares_at_the_fermi_level_percent": {"Sc 3d": 46, "Zr 4d": 28, "P 3p": 19, "the rest": 6}, "states_at_the_fermi_level_per_eV_per_atom_of_its_element": {"Sc 3d": 0.26, "Zr 4d": 0.48, "P 3p": 0.08}}, "structure": {"cell": {"a": 7.508, "b": 10.605, "c": 3.749}, "sites": [["Sc", "2a", 0, 0, 0], ["Sc", "4f", 0.25, 0.25, 0.5], ["Zr", "2b", 0.5, 0, 0], ["P", "4h", 0.2498, 0, 0.5], ["P", "4i", 0, 0.2501, 0]], "relaxed_in": "r²SCAN", "starting_structure": "a calculated one from the Alexandria database"}, "ground_state": {"method": "r²SCAN", "program": "our DFT code", "energy_above_hull_meV_per_atom": 0, "magnetic_order": "none"}, "notes_on_the_results": {"notes": ["Part of Sc 3d lies far down, among the s bands, which pull its lower mark down to −8.1 eV, and can pull its centre too, which comes out at −3.13 eV, so neither is given as a value.", "Part of Zr 4d lies far down, among the s bands, which pull its lower mark down to −8.6 eV, and can pull its centre too, which comes out at −3.60 eV, so neither is given as a value.", "Within 1.5 eV of the Fermi level the density of states, per eV and atom and averaged over about 0.1 eV, is highest (0.82) at the upper end of that range. Within 1.5 eV of the Fermi level it is lowest (0.10) at −0.95 eV."]}, "run_times": {"this_property": ["Our DFT code, r²SCAN single point with density of states (8 atoms, 360 k-points, 2,178-point k-mesh for the density of states): 17 s on 16 vCPUs (AMD EPYC)."]}}